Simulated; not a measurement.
{"formula": "C7H12N2O2", "space_group": "P-1", "property": "relaxed structure and formation energy", "method": {"name": "r²SCAN+rVV10", "program": "dft", "known_error": "On molecular and organic crystals with hydrogen in our tests, none with a Hubbard U, it put 14 formation energies 0.1 eV per atom below their measured enthalpies, and made volumes 5% too small, on average. Its competing phases and elements may have used any of our builds. Put on one zero, their energies agreed within 0.13 meV per atom in nine of ten, but about one magnetic run in fifty ended in another state."}, "notes": ["The hull is built from a list of measured and predicted phases of these elements, in the same method. Most of those were relaxed by a learned potential and then loosely by DFT, which in a few left the potential's cell as it was.", "The formation energy leaves out zero-point energy, which matters with so much hydrogen, and in our tests those of compounds rich in N–H bonds lay 0.06 to 0.19 eV per atom below their measured enthalpies.", "The cohesive energy is relative to free atoms, and not to free molecules.", "An organic compound can lie far above the hull and still keep, since its bonds change only over high barriers.", "The groups are judged by their atoms' distances, and leave out bonds to metals.", "A label such as C1 counts that element's sites, in the structure's order.", "The formation energy is relative to graphite, H₂ molecules, O₂ molecules and N₂ molecules.", "Our list of phases has no other structure of this formula, so none was compared.", "In a crystal of molecules, the gap in r²SCAN+rVV10 was typically 35 to 45% narrower than by G₀W₀ in our tests."], "structure": {"cell": {"a": 5.561, "b": 7.799, "c": 9.652, "alpha": 110.28, "beta": 90.86, "gamma": 110.21}, "sites": [["C", "2i", 0.003, 0.0604, 0.2585], ["C", "2i", 0.1399, 0.2964, 0.8677], ["C", "2i", 0.2336, 0.1322, 0.7802], ["C", "2i", 0.2335, 0.4907, 0.7002], ["C", "2i", 0.4497, 0.1352, 0.8825], ["C", "2i", 0.4904, 0.2778, 0.6045], ["C", "2i", 0.4974, 0.5169, 0.3108], ["H", "2i", 0.0501, 0.8169, 0.6746], ["H", "2i", 0.0413, 0.5245, 0.8888], ["H", "2i", 0.0621, 0.0815, 0.1567], ["H", "2i", 0.1067, 0.4054, 0.5923], ["H", "2i", 0.1643, 0.0595, 0.3239], ["H", "2i", 0.2498, 0.6428, 0.7298], ["H", "2i", 0.3345, -0.0042, 0.5769], ["H", "2i", 0.3827, 0.1225, 0.9852], ["H", "2i", 0.394, 0.4261, 0.3711], ["H", "2i", 0.3857, 0.4565, 0.1987], ["H", "2i", 0.3804, 0.729, 0.0899], ["H", "2i", 0.5075, 0.0117, 0.8244], ["O", "2i", 0.0731, 0.2942, 0.9899], ["O", "2i", 0.3863, 0.7568, 0.5013], ["N", "2i", 0.1143, 0.429, 0.817], ["N", "2i", 0.3244, 0.13, 0.6375]], "relaxed_in": "r²SCAN+rVV10", "before_relaxation": {"source": "a measured one from the Crystallography Open Database", "space_group": "P-1", "cell": {"a": 5.65, "b": 7.884, "c": 9.777, "alpha": 110.05, "beta": 90.33, "gamma": 109.73}, "sites": [["C", "2i", 0.0003, 0.0541, 0.2581], ["C", "2i", 0.142, 0.2979, 0.8681], ["C", "2i", 0.2337, 0.1336, 0.781], ["C", "2i", 0.2386, 0.4889, 0.7009], ["C", "2i", 0.4408, 0.1311, 0.8819], ["C", "2i", 0.4926, 0.2771, 0.6069], ["C", "2i", 0.496, 0.5197, 0.3098], ["H", "2i", 0.0453, 0.8351, 0.6849], ["H", "2i", 0.055, 0.5074, 0.8787], ["H", "2i", 0.0595, 0.0697, 0.1676], ["H", "2i", 0.1291, 0.4025, 0.6062], ["H", "2i", 0.1358, 0.0471, 0.3166], ["H", "2i", 0.249, 0.6226, 0.7178], ["H", "2i", 0.336, 0.0197, 0.589], ["H", "2i", 0.3754, 0.1207, 0.9725], ["H", "2i", 0.4005, 0.4335, 0.3602], ["H", "2i", 0.4043, 0.4725, 0.2097], ["H", "2i", 0.4111, 0.749, 0.0939], ["H", "2i", 0.4904, 0.0199, 0.8315], ["O", "2i", 0.0728, 0.2947, 0.9883], ["O", "2i", 0.3849, 0.7575, 0.4975], ["N", "2i", 0.1219, 0.4317, 0.8187], ["N", "2i", 0.3278, 0.1323, 0.6404]]}}, "values": {"formation_energy_eV_per_atom": -0.319, "energy_above_hull_meV_per_atom": 120, "cohesive_energy_eV_per_atom": 4.55, "band_gap_eV": 4.89, "gap_is_direct": false, "least_direct_gap_eV": 5.03, "density_g_per_cm3": 1.42, "volume_Å3_per_atom": 7.92, "magnetic_order": "none", "covalent_groups_of_non_metals_per_formula_unit": {"C7H12N2O2": 1}, "dimensions_of_bonding": 0, "is_polar": false, "nearest_neighbours_Å": {"H–N": 1.03, "C–H": 1.09, "C–O": 1.24, "C–N": 1.33}, "neighbours": {"C1 and C5": "3 H at 1.09 Å and 1 C at 1.53 to 1.54 Å", "C2 and C6": "1 O at 1.24 to 1.25 Å, 1 N at 1.33 to 1.35 Å and 1 C at 1.50 to 1.53 Å", "C3": "1 N at 1.47 Å and 3 C (2 at 1.53 and 1 at 1.54 Å)", "C4": "2 H at 1.09 Å (107° apart), 1 N at 1.46 Å and 1 C at 1.52 Å (N–C–C 113°)", "C7": "2 H at 1.09 and 1.10 Å (107° apart) and 2 C at 1.50 and 1.52 Å (C–C–C 112°)", "H1, H3, H4, H5, H6, H8, H9, H10, H11 and H12": "1 C at 1.09 to 1.10 Å", "H2 and H7": "1 N at 1.03 Å, facing 1 O at 1.81 to 1.88 Å (N–H···O 169 to 176°)", "O1 and O2": "1 C at 1.24 to 1.25 Å", "N1 and N2": "1 H at 1.03 Å and 2 C at 1.33 to 1.47 Å (C–N–C 129°)"}, "lowest_mixture_of_other_formulas": [{"formula": "NH3·H2O", "space_group": "Pbca", "share_of_atoms": 0.609, "formation_energy_eV_per_atom": -0.675}, {"formula": "C", "share_of_atoms": 0.283}, {"formula": "CH4", "space_group": "I-43m", "share_of_atoms": 0.109, "formation_energy_eV_per_atom": -0.258, "structure_is_from": "the Materials Project"}], "energy_above_that_mixture_meV_per_atom": 120}, "measured": ["Measured at 100 K: a = 5.650 Å, b = 7.884 Å, c = 9.777 Å, α = 110.05°, β = 90.33° and γ = 109.73° (Ha et al., Organic & biomolecular chemistry, 2012; COD 7152640). The relaxed volume is 4.5% smaller. In the measured cell, the relaxed fractional coordinates put every atom but H within 0.05 Å of its measured place, and every H within 0.20 Å. A measured place of H is often rough, above all where it was found with X-rays, which hardly see H and put it too near the atom that it is bonded to.", "Measured: volume 8.29 Å³/atom (100 K, diffraction)."], "notes_on_the_results": {"notes": ["DFT reaches this structure both by itself and after a learned potential has taken the relaxation's first steps. No distortion of lower symmetry was looked for, except any that an order of spins or orbitals brings, so the crystal may be unstable against one.", "The strongest bonds, judged by their lengths, form separate C₇H₁₂O₂N₂ groups, and the shortest contact between those is H–O at 1.81 Å. Between atoms other than H it is O–N at 2.84 Å.", "No moments survive from a start with parallel spins.", "The band gap is indirect, from a point near k = (0.34, 0.07, −0.18) to the zone-boundary point k = (0.5, −0.5, 0). The least direct gap lies at a point near k = (0.54, −0.23, 0.24). Here k is in the reciprocal axes of the conventional cell."]}, "run_times": {"relaxation_and_ground_state": ["The learned potential PET-MAD, first guess at the structure, which DFT may not use (46 atoms): 27 s on 4 vCPUs (AMD EPYC).", "r²SCAN+rVV10 single point, 2 runs (46 atoms, 24 k-points, spin-polarised): 10 to 11 s each on 16 vCPUs (AMD EPYC).", "r²SCAN+rVV10 relaxation, 4 runs (46 atoms): from 12 s (18 k-points, 9 steps) to 23 s (24 k-points, 12 steps) on 16 vCPUs, summing to 65 s.", "r²SCAN+rVV10 single point with band energies, 3 runs (46 atoms, 24 k-points): from 9 s (bands at 45 k-points) to 13 s (bands at 115 k-points) on 16 vCPUs (AMD EPYC), summing to 32 s.", "Together these used 33 vCPU-minutes."]}}